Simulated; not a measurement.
{"series": "Capture at the (+2/+1) level of v_N in wurtzite GaN, alone and with a neighbouring defect", "what_changes": "the neighbour", "about": "These values are gathered from the members' own records, and the series may have further members that aren't given here. A pair of members is compared in the methods that have both. The methods disagree on it if two put it in opposite orders, each by more than any stated margin, and it's otherwise too close to tell if one is within that margin. Signs are counted likewise. A percentage is null where the mean size is within the margin. Agreement between methods doesn't show that they're right.", "quantities": [{"quantity": "the level above the valence band, in eV", "methods_and_checks": ["DFT, in supercells of 120 to 224 sites, with the screened hybrid HSE06, r²SCAN with 1/ε∞ of exact exchange (DD-r²SCAN), the middle-range hybrid HISS and plain r²SCAN. Each has its own band edges and its own curves, along the line between the two charges' minima. A small v is a vacancy. HSE06's levels passed their lab check, missing 55 measured ones, mostly in Si, Ge and GaN, by 0.13 eV on average (10% of the gap), while HISS's and r²SCAN's failed it. HSE06's differences within a host missed by 0.14 eV, nearly their own mean size, its only three in oxides were about 0.4 eV too shallow, and no gate oxide or silicon nitride was checked."], "members": [{"member": "v_N", "note": "+2 is never the stable charge. It's outside the gap in r²SCAN.", "DD-r²SCAN": 0.68}, {"member": "v_Ga–v_N", "note": "Its own record has further notes.", "HSE06": 0.8, "DD-r²SCAN": 1.09, "HISS": 1.23, "r²SCAN": 0.35}, {"member": "v_N–H_i", "note": "+1 is never the stable charge. Its own record has further notes.", "HSE06": 2.53, "DD-r²SCAN": 2.73, "HISS": 3.02, "r²SCAN": 1.87}, {"member": "Be_Ga–v_N", "note": "+1 is never the stable charge.", "HISS": 1.59}, {"member": "B_Ga–v_N", "note": "+2 is never the stable charge. Its own record has further notes.", "HSE06": 0.69, "DD-r²SCAN": 0.96, "HISS": 1.16}, {"member": "O_N–v_N", "note": "Its own record has further notes.", "HSE06": 2.45, "DD-r²SCAN": 2.64, "HISS": 2.95}, {"member": "Mg_Ga–v_N", "note": "+1 is never the stable charge.", "HISS": 1.27, "r²SCAN": 0.22}, {"member": "Al_Ga–v_N", "note": "+2 is never the stable charge. Its own record has further notes. It's outside the gap in r²SCAN.", "DD-r²SCAN": 0.74, "HISS": 0.92, "r²SCAN": -0.07}, {"member": "Si_Ga–v_N", "note": "Its own record has further notes.", "HSE06": 2.3, "DD-r²SCAN": 2.48, "HISS": 2.74, "r²SCAN": 1.68}, {"member": "P_N–v_N", "note": "+2 is never the stable charge. It's outside the gap in r²SCAN.", "DD-r²SCAN": 0.67, "HISS": 0.84}, {"member": "S_N–v_N", "note": "Its own record has further notes.", "HSE06": 2.39, "DD-r²SCAN": 2.58, "HISS": 2.88}, {"member": "Ca_Ga–v_N", "HSE06": 0.9, "DD-r²SCAN": 1.09, "HISS": 1.29}, {"member": "Sc_Ga–v_N", "note": "It's outside the gap in r²SCAN.", "HSE06": 0.38, "DD-r²SCAN": 0.66, "HISS": 0.82, "r²SCAN": -0.12}, {"member": "Mn_Ga–v_N", "note": "Its own record has further notes.", "HSE06": 0.63, "HISS": 0.72}, {"member": "Fe_Ga–v_N", "HSE06": 0.74, "r²SCAN": 0.15}, {"member": "Zn_Ga–v_N", "note": "+1 is never the stable charge.", "HSE06": 0.98, "r²SCAN": 0.38}, {"member": "Ge_Ga–v_N", "note": "Its own record has further notes.", "HSE06": 2.24, "DD-r²SCAN": 2.44, "HISS": 2.74, "r²SCAN": 1.59}, {"member": "As_N–v_N", "note": "+2 is never the stable charge. It's outside the gap in r²SCAN.", "DD-r²SCAN": 0.71, "r²SCAN": -0.06}, {"member": "Cd_Ga–v_N", "note": "+1 is never the stable charge.", "HSE06": 0.68, "HISS": 1.12, "r²SCAN": 0.06}, {"member": "In_Ga–v_N", "note": "It's outside the gap in r²SCAN.", "HSE06": 0.08, "DD-r²SCAN": 0.34}, {"member": "Sn_Ga–v_N", "HSE06": 2.51, "DD-r²SCAN": 2.72, "HISS": 3.0, "r²SCAN": 1.85}]}, {"quantity": "the mean of the two charges' relaxation energies, in eV", "methods_and_checks": ["DFT, in supercells of 120 to 224 sites, with the screened hybrid HSE06, r²SCAN with 1/ε∞ of exact exchange (DD-r²SCAN), the middle-range hybrid HISS and plain r²SCAN. Each has its own band edges and its own curves, along the line between the two charges' minima. A small v is a vacancy. These missed their lab check: 20 in HSE06, mostly in GaN, were too large by 0.17 eV on average (53% of their mean), as an offset and not a factor, though changes within a host were good to 28%."], "members": [{"member": "v_N", "note": "+2 is never the stable charge. r²SCAN's rests on an extended curve.", "DD-r²SCAN": 0.89}, {"member": "v_Ga–v_N", "note": "Its own record has further notes.", "HSE06": 0.53, "DD-r²SCAN": 0.6, "HISS": 0.72, "r²SCAN": 0.37}, {"member": "v_N–H_i", "note": "+1 is never the stable charge. Its own record has further notes. HSE06's, DD-r²SCAN's, HISS's and r²SCAN's rest on an extended curve.", "DD-r²SCAN": 1.21, "HISS": 1.23}, {"member": "Be_Ga–v_N", "note": "+1 is never the stable charge.", "r²SCAN": 0.91}, {"member": "B_Ga–v_N", "note": "+2 is never the stable charge. Its own record has further notes. r²SCAN's rests on an extended curve.", "HSE06": 0.98, "HISS": 1.09}, {"member": "O_N–v_N", "note": "Its own record has further notes.", "HSE06": 0.74, "DD-r²SCAN": 0.77, "HISS": 0.82, "r²SCAN": 0.69}, {"member": "Mg_Ga–v_N", "note": "+1 is never the stable charge.", "HSE06": 0.92, "DD-r²SCAN": 0.94}, {"member": "Al_Ga–v_N", "note": "+2 is never the stable charge. Its own record has further notes. r²SCAN's rests on an extended curve.", "HSE06": 0.91, "DD-r²SCAN": 0.93}, {"member": "Si_Ga–v_N", "note": "Its own record has further notes.", "HSE06": 0.66, "DD-r²SCAN": 0.68, "HISS": 0.73}, {"member": "P_N–v_N", "note": "+2 is never the stable charge. r²SCAN's rests on an extended curve.", "HSE06": 0.77, "DD-r²SCAN": 0.8, "HISS": 0.89, "r²SCAN": 0.65}, {"member": "S_N–v_N", "note": "Its own record has further notes.", "HSE06": 0.74, "DD-r²SCAN": 0.77, "r²SCAN": 0.68}, {"member": "Ca_Ga–v_N", "HISS": 0.94, "r²SCAN": 0.77}, {"member": "Sc_Ga–v_N", "note": "r²SCAN's rests on an extended curve.", "HSE06": 0.82, "HISS": 0.94}, {"member": "Mn_Ga–v_N", "note": "Its own record has further notes.", "HSE06": 0.71, "DD-r²SCAN": 0.69, "HISS": 0.77}, {"member": "Fe_Ga–v_N", "note": "r²SCAN's rests on an extended curve.", "HSE06": 0.99, "r²SCAN": 0.8}, {"member": "Zn_Ga–v_N", "note": "+1 is never the stable charge.", "HSE06": 0.93, "DD-r²SCAN": 0.94, "r²SCAN": 0.84}, {"member": "Ge_Ga–v_N", "note": "Its own record has further notes.", "DD-r²SCAN": 0.8, "r²SCAN": 0.71}, {"member": "As_N–v_N", "note": "+2 is never the stable charge. r²SCAN's rests on an extended curve.", "DD-r²SCAN": 0.74, "r²SCAN": 0.58}, {"member": "Cd_Ga–v_N", "note": "+1 is never the stable charge.", "HSE06": 0.86, "HISS": 0.94}, {"member": "In_Ga–v_N", "note": "r²SCAN's rests on an extended curve.", "HSE06": 0.74, "HISS": 0.86, "r²SCAN": 0.62}, {"member": "Sn_Ga–v_N", "note": "HSE06's and r²SCAN's rest on an extended curve.", "HSE06": 0.71, "DD-r²SCAN": 0.72}]}, {"quantity": "the classical barrier to capturing an electron, in eV, where the level is in the gap and the curves give one under 2.5", "methods_and_checks": ["DFT, in supercells of 120 to 224 sites, with the screened hybrid HSE06, r²SCAN with 1/ε∞ of exact exchange (DD-r²SCAN), the middle-range hybrid HISS and plain r²SCAN. Each has its own band edges and its own curves, along the line between the two charges' minima. A small v is a vacancy. These missed their lab check: half of 16 in HSE06 were 0.12 to 2.3 eV where the measured activation energy is under 0.09, so a high one doesn't show that the real capture is slow."], "members": [{"member": "v_N", "note": "+2 is never the stable charge. HSE06's rests on an extended curve."}, {"member": "v_Ga–v_N", "note": "Its own record has further notes. HSE06's is 1.5 to over 2.5, by where the extension begins. DD-r²SCAN's, HISS's and r²SCAN's rest on an extended curve. In HSE06 the range of the electron's barrier includes an extension from a point at which two orbitals seem to mix, which tends to be too high."}, {"member": "v_N–H_i", "note": "+1 is never the stable charge. Its own record has further notes. HSE06's, DD-r²SCAN's, HISS's and r²SCAN's rest on an extended curve.", "HSE06": 0.04, "DD-r²SCAN": 0.01, "HISS": 0.0, "r²SCAN": 0.1}, {"member": "Be_Ga–v_N", "note": "+1 is never the stable charge. HSE06's, DD-r²SCAN's, HISS's and r²SCAN's rest on an extended curve."}, {"member": "B_Ga–v_N", "note": "+2 is never the stable charge. Its own record has further notes. DD-r²SCAN's and HISS's rest on an extended curve."}, {"member": "O_N–v_N", "note": "Its own record has further notes. HSE06's, DD-r²SCAN's and HISS's rest on an extended curve.", "HSE06": 0.0, "DD-r²SCAN": 0.04, "HISS": 0.04, "r²SCAN": 0.0}, {"member": "Mg_Ga–v_N", "note": "+1 is never the stable charge. HSE06's, HISS's and r²SCAN's rest on an extended curve."}, {"member": "Al_Ga–v_N", "note": "+2 is never the stable charge. Its own record has further notes. HSE06's and DD-r²SCAN's rest on an extended curve."}, {"member": "Si_Ga–v_N", "note": "Its own record has further notes. r²SCAN's rests on an extended curve.", "HSE06": 0.03, "r²SCAN": 0.0}, {"member": "P_N–v_N", "note": "+2 is never the stable charge."}, {"member": "S_N–v_N", "note": "Its own record has further notes. HSE06's, DD-r²SCAN's and HISS's rest on an extended curve.", "HSE06": 0.01, "DD-r²SCAN": 0.05, "HISS": 0.05, "r²SCAN": 0.0}, {"member": "Ca_Ga–v_N", "note": "DD-r²SCAN's, HISS's and r²SCAN's rest on an extended curve."}, {"member": "Sc_Ga–v_N"}, {"member": "Mn_Ga–v_N", "note": "Its own record has further notes. HSE06's, DD-r²SCAN's and HISS's rest on an extended curve."}, {"member": "Fe_Ga–v_N", "note": "HSE06's rests on an extended curve."}, {"member": "Zn_Ga–v_N", "note": "+1 is never the stable charge. HSE06's, DD-r²SCAN's and r²SCAN's rest on an extended curve."}, {"member": "Ge_Ga–v_N", "note": "Its own record has further notes. HSE06's, DD-r²SCAN's, HISS's and r²SCAN's rest on an extended curve.", "HSE06": 0.01, "DD-r²SCAN": 0.06, "HISS": 0.06, "r²SCAN": 0.0}, {"member": "As_N–v_N", "note": "+2 is never the stable charge."}, {"member": "Cd_Ga–v_N", "note": "+1 is never the stable charge. DD-r²SCAN's and HISS's rest on an extended curve."}, {"member": "In_Ga–v_N", "note": "HISS's rests on an extended curve."}, {"member": "Sn_Ga–v_N", "note": "HSE06's, DD-r²SCAN's, HISS's and r²SCAN's rest on an extended curve.", "HSE06": 0.0, "DD-r²SCAN": 0.06, "HISS": 0.04, "r²SCAN": 0.0}]}, {"quantity": "the classical barrier to capturing a hole, in eV, where the level is in the gap and the curves give one under 2.5", "methods_and_checks": ["DFT, in supercells of 120 to 224 sites, with the screened hybrid HSE06, r²SCAN with 1/ε∞ of exact exchange (DD-r²SCAN), the middle-range hybrid HISS and plain r²SCAN. Each has its own band edges and its own curves, along the line between the two charges' minima. A small v is a vacancy. These missed their lab check: half of 16 in HSE06 were 0.12 to 2.3 eV where the measured activation energy is under 0.09, so a high one doesn't show that the real capture is slow."], "members": [{"member": "v_N", "note": "+2 is never the stable charge.", "HSE06": 0.06, "DD-r²SCAN": 0.01, "HISS": 0.0}, {"member": "v_Ga–v_N", "note": "Its own record has further notes. HISS's rests on an extended curve. In HSE06 and DD-r²SCAN the carrier moves to other atoms on the way to the valence band, and the curves follow it.", "HSE06": 0.08, "r²SCAN": 0.0}, {"member": "v_N–H_i", "note": "+1 is never the stable charge. Its own record has further notes.", "HSE06": 0.66, "r²SCAN": 0.19}, {"member": "Be_Ga–v_N", "note": "+1 is never the stable charge.", "HSE06": 0.01, "DD-r²SCAN": 0.04, "HISS": 0.08, "r²SCAN": 0.04}, {"member": "B_Ga–v_N", "note": "+2 is never the stable charge. Its own record has further notes.", "HSE06": 0.02, "DD-r²SCAN": 0.0, "HISS": 0.0}, {"member": "O_N–v_N", "note": "Its own record has further notes."}, {"member": "Mg_Ga–v_N", "note": "+1 is never the stable charge.", "HSE06": 0.0, "DD-r²SCAN": 0.01, "HISS": 0.03}, {"member": "Al_Ga–v_N", "note": "+2 is never the stable charge. Its own record has further notes.", "HSE06": 0.05, "DD-r²SCAN": 0.01, "HISS": 0.0}, {"member": "Si_Ga–v_N", "note": "Its own record has further notes."}, {"member": "P_N–v_N", "note": "+2 is never the stable charge.", "HSE06": 0.04, "DD-r²SCAN": 0.0, "HISS": 0.0}, {"member": "S_N–v_N", "note": "Its own record has further notes."}, {"member": "Ca_Ga–v_N", "HSE06": 0.0, "DD-r²SCAN": 0.02, "HISS": 0.05, "r²SCAN": 0.06}, {"member": "Sc_Ga–v_N", "HSE06": 0.06, "DD-r²SCAN": 0.01, "HISS": 0.0}, {"member": "Mn_Ga–v_N", "note": "Its own record has further notes. DD-r²SCAN's rests on an extended curve.", "HSE06": 0.0, "DD-r²SCAN": 0.01, "HISS": 0.0}, {"member": "Fe_Ga–v_N", "note": "DD-r²SCAN's and HISS's rest on an extended curve.", "HSE06": 0.01, "DD-r²SCAN": 0.0, "HISS": 0.01}, {"member": "Zn_Ga–v_N", "note": "+1 is never the stable charge.", "HSE06": 0.0, "DD-r²SCAN": 0.03, "HISS": 0.07, "r²SCAN": 0.06}, {"member": "Ge_Ga–v_N", "note": "Its own record has further notes."}, {"member": "As_N–v_N", "note": "+2 is never the stable charge. DD-r²SCAN's and HISS's rest on an extended curve.", "HSE06": 0.01, "DD-r²SCAN": 0.0, "HISS": 0.01}, {"member": "Cd_Ga–v_N", "note": "+1 is never the stable charge.", "HSE06": 0.01, "DD-r²SCAN": 0.0, "HISS": 0.02}, {"member": "In_Ga–v_N", "DD-r²SCAN": 0.05, "HISS": 0.03}, {"member": "Sn_Ga–v_N"}]}]}